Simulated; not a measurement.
{"material": "amorphous ZrO₂", "defect": "As in place of Zr", "method": "These results are calculated by density functional theory, in the hybrid HSE06 unless a key names another functional. The film is modelled by 6 periodic cells, with no surface, which were chosen from 12 for a low energy and a wide gap. First the learned potential PET-MAD-S 1.6 quenched them from the melt at about 70 K/ps, with springs to keep hot anions from pairing. r²SCAN then aged each by keeping whichever of over 100 local disturbances lowered it, and r²SCAN+rVV10 relaxed it to zero stress. Plain r²SCAN then relaxed its atoms once more. Each site is a random Zr atom of a cell. The film only relaxes about the defect, and isn't melted or annealed with it, so an impurity that was there during growth may be bonded otherwise. Our plane-wave PAW DFT code relaxed each charge at fixed volume and spin, first in r²SCAN (500 eV) from distorted starts and from the neighbouring charges' structures, and then in HSE06 (450 eV) from the best of those, at Γ. Spin–orbit coupling and zero-point motion are left out. Charged cells have Kumagai and Oba's correction, and vertical levels that of Gake et al., both in our own code, with the film's dielectric constants from perturbation theory in r²SCAN, at Γ in one to three of its cells.", "known_error": "In our tests, mostly on vacancies, H and main-group guests in oxides and nitrides, a site's thermodynamic level in HSE06 moved by 0.05 eV in VASP at the same structures (root mean square), by 0.2 in a cell four times as large, and by 0.2 with 60% more starts, which moved a mean of six sites by 0.1. Most hardly moved, and a few by 1 eV or more. Those starts moved HSE06's vertical levels by 0.4 eV, and formation energies in both HSE06 and r²SCAN by 0.2, apart from two sites in Si₃N₄. Where we compared them, HSE06's gaps of such cells lay from about 1.5 eV under measured ones (SiO₂ and AlN) to about 1 over (Nb₂O₅), so whether a level near an edge is in a real film's gap isn't settled.", "check_against_measurements": "In HSE06, eleven vertical levels in amorphous oxides were 0.9 eV from measured absorption, photoemission and detrapping energies (root mean square), which misses our bar of 0.6, though an absorption also has the attraction that these leave out. The error in a change was 1.2 eV, against 2.1 for predicting none. HSE06's thermodynamic levels in two silicate glasses failed against redox potentials in melts: under 80% of pairs were in order, and changes were worse than predicting none. A melt compensates each charge and these cells don't, and the errors follow the defect's charge, by about 1 eV for each unit.", "definitions": "A level is the Fermi level at which two relaxed charges are equal in energy, whatever barrier lies between them. A vertical level keeps the atoms of its first charge, and has no attraction between electron and hole. Each method's edges are its own highest filled and lowest empty levels of the same cell with nothing added. They can be tail states, and they and the film's own traps can lie on the miscoordinated atoms that a fast quench leaves. U is the level at which a charge gains an electron less that at which it loses one. It is given only at sites where every carrier is on or beside the defect, and the spin on the As changes in both steps with no bond between anions made or broken, so its mean needn't be the difference of the mean levels. A carrier counts as spread if under about half of it lies in a sphere of 15 atoms' volume. So small a cell can't hold a shallow, hydrogen-like state. A state with no unpaired electron is spin-restricted. Each method has its own state of each charge, which is the lowest that it found, except that one with a spread carrier has to be 0.7 eV lower to count, and one with a carrier trapped elsewhere 0.5 eV. Charges that weren't tried can be lower, as the film itself can trap further carriers. A bond is any contact within 0.45 Å of the covalent radii's sum that no third atom bridges at over 80°. Formation energies have the Fermi level at the method's own valence edge, and exchange atoms with black As and ω-Zr. They leave out what the glass itself gained, where undoing the defect shows a gain. If the As held all the change, its formal valence would be the charge plus 4. An atom's spin or share is that in its Voronoi cell.", "charges_tried": ["+1", "0", "−1"], "site": "4 of 6", "place_angstrom": [10.72, 9.62, 7.65], "bonds_of_the_Zr_that_was_there_in_r2scan": "O at 2.04, O at 2.04, O at 2.06, O at 2.10, O at 2.15, O at 2.26, O at 2.80 Å", "the_host_cells_atoms_by_number_of_bonds_in_r2scan": {"O": {"2": 1, "3": 39, "4": 31, "5": 1}, "Zr": {"5": 1, "6": 10, "7": 18, "8": 6, "9": 1}}, "structure_before_relaxing_made_from_the_r2scan_host": {"lattice_angstrom": [[11.041, -0.107, 0.122], [-0.105, 10.782, 0.028], [0.122, 0.026, 10.953]], "positions_angstrom": {"O1": [5.51, 8.08, 8.32], "O2": [8.86, 9.59, 6.84], "O3": [7.61, 2.28, 3.08], "O4": [1.16, 2.98, 8.62], "O5": [11.15, 0.5, 3.02], "O6": [10.38, 8.75, 3.16], "O7": [1.52, 3.02, 2.98], "O8": [6.47, 6.99, 5.69], "O9": [3.62, 4.67, 4.07], "O10": [1.68, 5.75, 6.64], "O11": [10.13, 2.62, 3.97], "O12": [0.01, 10.02, 5.31], "O13": [8.97, 2.96, 6.81], "O14": [3.44, 6.19, 1.74], "O15": [5.95, 10.81, 1.0], "O16": [10.96, 1.45, 0.61], "O17": [1.36, 7.7, 2.43], "O18": [6.65, 10.37, 7.87], "O19": [3.98, 9.47, 10.57], "O20": [6.3, 4.5, 7.44], "O21": [0.98, 7.93, 10.6], "O22": [0.72, 5.46, 1.34], "O23": [4.55, 5.43, 10.55], "O24": [4.47, 9.23, 6.11], "O25": [5.47, 8.26, 1.84], "O26": [9.02, 11.32, 9.09], "O27": [6.74, 1.75, 6.03], "O28": [7.2, 5.17, 1.77], "O29": [3.93, 6.95, 5.13], "O30": [5.68, 6.32, 3.46], "O31": [2.52, 0.99, 10.52], "O32": [7.64, -1.32, 10.39], "O33": [5.76, 2.84, 0.75], "O34": [9.82, 8.29, 8.94], "O35": [1.56, 7.88, 5.03], "O36": [2.75, 9.08, 8.3], "O37": [1.91, 10.08, 1.52], "O38": [4.08, 3.5, 6.29], "O39": [7.22, 4.72, 9.86], "O40": [0.88, 5.55, 4.19], "O41": [8.94, 8.22, 0.98], "O42": [7.56, 8.13, 3.37], "O43": [6.88, 9.59, 5.28], "O44": [6.84, 4.45, 4.73], "O45": [9.06, 0.79, 5.12], "O46": [0.67, 7.89, 7.31], "O47": [8.34, 10.53, 2.71], "O48": [5.5, -0.41, 3.36], "O49": [9.83, 6.15, 10.54], "O50": [5.21, 0.97, 9.47], "O51": [3.99, 3.34, 8.91], "O52": [4.86, 1.91, 4.15], "O53": [9.47, 3.35, 9.7], "O54": [9.57, 6.08, 2.7], "O55": [1.84, 5.56, 9.3], "O56": [7.26, 2.23, 8.6], "O57": [9.19, 7.46, 5.36], "O58": [6.47, 7.07, 10.67], "O59": [8.13, 1.59, 0.54], "O60": [2.18, 0.72, 4.27], "O61": [10.13, 5.5, 7.65], "O62": [3.83, 1.21, 1.72], "O63": [4.37, 0.84, 7.04], "O64": [9.39, 4.86, 4.84], "O65": [3.43, 8.74, 3.34], "O66": [2.5, 3.34, 0.59], "O67": [1.54, 2.87, 5.88], "O68": [10.7, 0.94, 7.19], "O69": [9.55, 3.51, 1.63], "O70": [7.68, 6.7, 8.24], "O71": [0.52, 10.59, 9.18], "O72": [4.08, 5.98, 7.49], "Zr73": [2.8, 7.58, 6.77], "Zr74": [7.3, 9.25, 1.59], "Zr75": [3.0, 2.78, 4.47], "Zr76": [8.45, 4.33, 8.25], "Zr77": [0.15, 6.69, 9.0], "Zr78": [5.44, 2.51, 7.7], "Zr79": [7.26, 0.61, 10.04], "Zr80": [8.38, 7.53, 10.12], "Zr81": [1.66, 1.44, 1.62], "Zr82": [7.89, 3.7, 0.48], "Zr83": [10.78, 4.38, 3.03], "Zr84": [10.85, 1.71, 9.5], "Zr85": [5.32, 11.05, 5.41], "Zr86": [4.04, 9.83, 1.67], "Zr87": [5.87, 1.57, 2.38], "Zr88": [5.1, 5.24, 5.52], "Zr89": [5.41, 8.26, 4.19], "Zr90": [10.85, 6.29, 5.84], "Zr91": [1.23, 9.45, 3.61], "Zr92": [1.96, 9.71, 10.28], "Zr93": [7.88, 6.15, 3.91], "Zr94": [2.4, 4.1, 7.58], "Zr95": [9.0, 9.47, 4.52], "Zr96": [2.4, 5.25, 0.23], "Zr97": [5.48, 6.19, 1.32], "Zr98": [2.59, 6.54, 3.58], "Zr99": [8.26, 3.01, 4.91], "Zr100": [0.26, 1.38, 5.06], "Zr101": [9.49, 1.45, 2.2], "Zr102": [7.15, 8.35, 7.05], "Zr103": [4.1, 2.28, 10.67], "Zr104": [10.69, 7.28, 1.55], "Zr105": [8.44, 0.9, 7.16], "Zr106": [4.62, 9.93, 8.41], "Zr107": [5.67, 6.0, 8.92], "As108": [10.72, 9.62, 7.65]}}, "gap_in_hse06_ev": 4.98, "gap_in_r2scan_ev": 3.82, "levels": [{"charges": "+1/0", "above_valence_edge_in_hse06_ev": 3.16, "below_conduction_edge_in_hse06_ev": 1.81, "above_valence_edge_in_r2scan_ev": 2.28}, {"charges": "0/−1", "above_valence_edge_in_hse06_ev": 2.06, "below_conduction_edge_in_hse06_ev": 2.92, "above_valence_edge_in_r2scan_ev": 1.39}, {"charges": "+1/−1", "above_valence_edge_in_hse06_ev": 2.61, "below_conduction_edge_in_hse06_ev": 2.37, "above_valence_edge_in_r2scan_ev": 1.84}], "vertical_levels": [{"from_charge": "0", "to_charge": "+1", "above_valence_edge_in_hse06_ev": 1.13, "below_conduction_edge_in_hse06_ev": 3.85}, {"from_charge": "0", "to_charge": "−1", "above_valence_edge_in_hse06_ev": 3.59, "below_conduction_edge_in_hse06_ev": 1.39}, {"from_charge": "−1", "to_charge": "0", "above_valence_edge_in_hse06_ev": 0.8, "below_conduction_edge_in_hse06_ev": 4.18}], "u_by_charge_in_hse06_ev": {"0": -1.1}, "states_in_hse06": [{"charge": "+1", "unpaired_electrons": 0, "lowest_of_the_charges_tried_at_fermi_levels": "below 2.61 eV", "formation_energy_in_r2scan_ev": 6.37, "correction_included_in_hse06_ev": -0.02, "bonds_of_the_added_As": "O at 1.77, O at 1.77, O at 1.78, O at 1.80, O at 1.84 Å", "unpaired_electrons_tried_in_either_method": [0], "starts": {"HSE06": 1, "r²SCAN": 7}, "largest_force_ev_per_angstrom": 0.016, "relaxed_positions_of_atoms_that_moved_over_0.15_angstrom": {"O2": [9.02, 9.51, 7.02], "O6": [10.37, 8.72, 2.99], "O10": [1.48, 6.07, 6.97], "O12": [-0.06, 10.0, 5.0], "O34": [9.84, 8.44, 9.1], "O41": [8.83, 8.04, 1.01], "O46": [0.48, 8.37, 7.32], "O49": [9.94, 6.21, 10.44], "O68": [10.81, 0.52, 7.21], "O71": [0.41, 10.47, 9.19], "Zr77": [0.26, 6.76, 8.9], "As108": [10.53, 9.62, 7.98]}}, {"charge": "0", "unpaired_electrons": 1, "carriers": "on or beside the defect", "formation_energy_in_r2scan_ev": 8.65, "bonds_of_the_added_As": "O at 1.74, O at 1.84, O at 1.86, O at 1.90 Å", "atoms_with_most_spin": [{"atom": "As108", "spin": 0.34}, {"atom": "O71", "spin": 0.17, "from_the_added_atom_angstrom": 1.8, "bonds": "As at 1.84, Zr at 2.08, Zr at 2.29 Å"}, {"atom": "O2", "spin": 0.17, "from_the_added_atom_angstrom": 1.9, "bonds": "As at 1.90, Zr at 2.17, Zr at 2.25, Zr at 2.45 Å"}, {"atom": "O46", "spin": 0.13, "from_the_added_atom_angstrom": 1.9, "bonds": "As at 1.86, Zr at 2.16, Zr at 2.35, Zr at 2.42 Å"}], "unpaired_electrons_tried_in_either_method": [1], "starts": {"HSE06": 2, "r²SCAN": 12}, "largest_force_ev_per_angstrom": 0.026, "relaxed_positions_of_atoms_that_moved_over_0.15_angstrom": {"O2": [8.97, 9.53, 6.96], "O10": [1.58, 5.86, 6.81], "O12": [-0.05, 10.08, 5.12], "O46": [0.54, 7.99, 7.37], "O68": [10.65, 1.11, 7.22], "O71": [0.46, 10.46, 9.1], "As108": [10.6, 9.42, 7.92]}}, {"charge": "−1", "unpaired_electrons": 0, "carriers": "on or beside the defect", "lowest_of_the_charges_tried_at_fermi_levels": "above 2.61 eV", "formation_energy_in_r2scan_ev": 10.04, "correction_included_in_hse06_ev": 0.15, "bonds_of_the_added_As": "O at 1.82, O at 1.93, O at 1.99 Å", "unpaired_electrons_tried_in_either_method": [0, 2], "starts": {"HSE06": 1, "r²SCAN": 20}, "largest_force_ev_per_angstrom": 0.024, "relaxed_positions_of_atoms_that_moved_over_0.15_angstrom": {"O10": [1.79, 5.61, 6.52], "O12": [-0.04, 10.07, 5.09], "O24": [4.64, 9.26, 6.14], "O28": [7.06, 5.04, 1.68], "O46": [0.73, 7.59, 7.38], "O71": [0.38, 10.52, 9.28], "Zr93": [7.94, 6.2, 4.05], "As108": [10.7, 9.53, 7.84]}}]}